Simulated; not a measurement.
{"formula": "Ce2Mn3Cu9As7", "space_group": "P-6", "property": "magnetic moments under pressure", "method": {"name": "r²SCAN, from cells of slightly less and more volume with the shape and atoms relaxed, at 0 K", "program": "dft", "known_error": "In our tests of r²SCAN on three strongly magnetic metals, the net moment's fall with pressure was within 12% of the measured one in two of them, but three times too small in YFe₂, and in 29 crystals whose d ln m/d ln V was 1 or more, another meta-GGA found no magnetic order in half, and typically differed by a factor of two in the rest."}, "notes": ["The remaining notes are on the crystal's structure and ground state.", "r²SCAN leaves the 4f electron of trivalent Ce at the Fermi level, which can make an insulator a metal. A partly filled 4f shell has several states in r²SCAN, and a calculation can end in one that is up to 0.1 eV per atom above the lowest.", "r²SCAN can give a metal moments that are too large, or that the real one lacks, and can choose the wrong order."], "caution": "The crystal's structure or ground state is in some doubt; see the notes after the results.", "structure": {"cell": {"a": 9.903, "c": 3.993}, "sites": [["Ce", "1a", 0, 0, 0], ["Ce", "1d", "1/3", "2/3", 0.5], ["Mn", "3j", 0.4429, 0.2085, 0], ["Cu", "3j", 0.0845, 0.7018, 0], ["Cu", "3k", 0.0321, 0.2811, 0.5], ["Cu", "3k", 0.5063, 0.4542, 0.5], ["As", "1f", "2/3", "1/3", 0.5], ["As", "3j", 0.0833, 0.4488, 0], ["As", "3k", 0.2471, 0.2157, 0.5]], "relaxed_in": "r²SCAN", "starting_structure": "a measured one from the Crystallography Open Database"}, "values": {"log_moment_slope_with_log_volume": 0.33, "hydrostatic_bulk_modulus_GPa": 101}, "ground_state": {"method": "r²SCAN", "program": "dft", "energy_above_hull_meV_per_atom": 26, "magnetic_order": "antiferromagnetic"}, "notes_on_the_results": {"notes": ["With 2% less and more volume (steps of 0.02 in ln V), and the shape and atoms relaxed, in the same magnetic order, the pressure changes by +2.11 and −1.92 GPa, which is a bulk modulus of 101 GPa. Each 1% of volume changes a by 0.33% and c by 0.33%.", "The integral of the spin density's size, which is 0.77 μB per atom, changes by −0.67% when squeezed and by +0.64% when stretched, so d ln m/d ln V is 0.33.", "The remaining notes are on the crystal's structure and ground state.", "The ground state's bands, in r²SCAN, touch or overlap only slightly, and that functional can close a real gap."]}, "run_times": {"this_property": ["r²SCAN relaxation in a fixed cell, with its SCF unconverged, 5 runs (42 atoms, 175 k-points, spin-polarised): 31 to 92 min each on 16 vCPUs (Intel Xeon), summing to 4.7 h.", "r²SCAN relaxation in a fixed cell, 5 runs (42 atoms, 175 k-points, spin-polarised): from 2.7 h (6 steps) to 4.2 h (5 steps) on 32 vCPUs (Intel Xeon), summing to 18 h.", "Together these used 649 vCPU-hours."]}}